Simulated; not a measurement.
{"formula": "Co3GaC", "space_group": "Pm-3m", "property": "vacancy", "of": {"defect": "Co vacancy", "charge": 0}, "method": {"name": "r²SCAN supercell, relaxed in a fixed cell", "program": "dft", "known_error": "In 25 pure metals the vacancy's energy was 0.3 eV from the measured one on average and up to 1.1 eV off; no alloy or metallic compound was checked, and of magnetic compounds only two oxides, whose O vacancies were 0.3 and 0.9 eV too high."}, "notes": ["It is in a ferromagnetic supercell of 80 atoms that repeats every 10.5 Å.", "The remaining notes are on the crystal's structure and ground state.", "r²SCAN puts the magnetic metals Cr, Fe and Co too low in energy beside many of their compounds, so one that has been made can seem unstable, most of all where that element is among its competing phases.", "r²SCAN can give a metal moments that are too large, or that the real one lacks, and can choose the wrong order."], "caution": "Some of these results are doubtful; see the notes after them.", "structure": {"cell": {"a": 3.728}, "sites": [["Co", "3c", 0, 0.5, 0.5], ["Ga", "1a", 0, 0, 0], ["C", "1b", 0.5, 0.5, 0.5]], "relaxed_in": "r²SCAN", "starting_structure": "a calculated one, made by putting other elements into a structure from the Materials Project or the Crystallography Open Database and relaxing it with the learned potential PET-OMat"}, "values": {"formation_energy_with_its_atom_put_in_its_element_eV": 0.97, "the_same_with_no_atom_moved_eV": 1.18, "element_as": "ferromagnetic fcc Co (space group Fm-3m, lower in r²SCAN than its usual form)", "change_of_net_moment_muB": -2.5}, "ground_state": {"method": "r²SCAN", "program": "dft", "energy_above_hull_meV_per_atom": 101, "magnetic_order": "ferromagnetic"}, "notes_on_the_results": {"notes": ["Relaxing moves the nearest atoms: 2 C by 0.11 Å inwards.", "A learned potential (PET-OMat) gave DFT its first guess. It also pushed the atoms around this vacancy to look for other minima, and the lowest that it reached in that way led DFT to a higher form. Also relaxed: the same site from a pushed guess, 0.74 eV higher (its largest move is C's 1.11 Å and its shortest new contact is C–C at 1.50 Å). That comparison is only on the relaxation's coarser k-points.", "The crystal lies above a mixture that has elemental Co, so Co's chemical potential in it may be above the element's, which would raise the energy by as much."]}, "run_times": {"this_property": ["The learned potential PET-OMat, relaxations of a supercell with a vacancy (79 atoms, 1 defect position): 40 s on 16 vCPUs (AMD EPYC).", "r²SCAN relaxation in a fixed cell, 3 runs (3×3×3 k-mesh, spin-polarised, 5 steps): from 60 s (79 atoms) to 1.7 min (80 atoms) on 16 vCPUs (AMD EPYC), summing to 4.0 min.", "r²SCAN single point, 2 runs (5 atoms, spin-polarised): 4 s (432 k-points) and 8 s (3,456 k-points) on 4 vCPUs (AMD EPYC).", "r²SCAN single point, 2 runs (79 atoms, spin-polarised): 47 s (3×3×3 k-mesh) and 2.9 min (6×6×6 k-mesh) on 16 vCPUs (AMD EPYC).", "Together these used 2.2 vCPU-hours.", "Its runs, timed or not, include those on the perfect crystal, but not any shared ones behind its element's energy."]}}